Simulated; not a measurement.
{"film": "amorphous In–Ga–Zn oxide (In:Ga:Zn = 2:1:3)", "defect": "one added H", "method": "Plane-wave PAW DFT in VASP 6.6.1, with the potentials In_d, Ga_d_GW, Zn, O and H, at 450 eV, in a periodic amorphous cell of about 72 metal atoms, made self-consistent at the one k-point (¼, ¼, ¼). Each run begins with a rough one in PBEsol, which in a charged cell gives a BRMIX warning, as it starts from neutral atoms. Every run is a single point at a structure that r²SCAN relaxed in our DFT code, in a cell that a learned potential had quenched. A defect's structure is a minimum from a search about one site. It needn't be the lowest there, nor its charge the stable one. The cell has one defect for about 100 O, and a uniform background cancels any charge. Its O are matched to the perfect film's by the least movement, which also names any vacant site, and a distance from the defect is from the nearest of that site and its H. The O K edge is the absorption of X-rays by one O's 1s electron, in the dipole approximation, as the mean of three polarisations. The cell is made self-consistent, without spin, with a whole 1s electron or half of one taken from that O and from the cell, in the meta-GGA r²SCAN or LAK. With that density held, the empty levels are found at four special k-points. A line's energy is its level, plus the cost in total energy of the whole hole in the same functional, plus one constant for each method, which puts crystalline ZnO's highest peak at 537.6 eV, the median of seven published spectra, which span 1.1 eV. Lines are Gaussians, 1 eV wide at half height, and there are no vibrations or excitations of a second electron. Everything is for 528 to 548 eV. The edge is where the cross-section first reaches 0.25 Mb, the mean energy is weighted by it, and a peak is a maximum that stands out by 3% of the highest. An initial-state shift is the depth of r²SCAN's 1s level with no hole, less the mean in the perfect cell. For that, the levels of the half of the atoms that lie furthest from the defect are aligned with the perfect cell's. The O is the hydroxyl's, or at a vacancy the one within 4 Å whose level the vacancy changes most, up or down. It's compared with the O at the same site of the perfect film. A film's spectrum would be the mean over all its O. The initial-state shifts aren't corrected for the charged defect's periodic images or background. In, Ga and Zn count as bonded to O within 2.65, 2.35 and 2.5 Å, and to H within 2.45, 2.2 and 2.25, and H to O within 1.3.", "film's_making": "The film is modelled by 7 cubic, periodic and stoichiometric cells of 162 atoms, with no surface and no hydrogen of their own. A learned potential cooled each from a melt, at 10 K/ps from 1,900 to 700 K, at no pressure. 3 more of this film's cells were dropped for beginning to crystallise. r²SCAN relaxed the cells to zero pressure, though a cube keeps a shear stress of about 1 GPa, and aged them: it put a vacancy (neutral, and +2) or a proton at each O, or a hydride beside each metal atom, relaxed, undid that and relaxed again, and kept any form that was over 0.04 eV lower with no O–O or metal–metal bond. A wider search can still find lower ones. A sputtered or ALD film isn't made so, and its structure may differ.", "known_errors": "At three sites in r²SCAN with a whole hole, a 3×3×3 mesh in place of the four k-points changed the cross-section by 1% on average, and moved the edge and peaks by at most 0.1 eV, though a faint peak can come or go. No larger cell was tried, and no second code has repeated a spectrum.", "lab_check": "Six measured peaks of crystalline β-Ga₂O₃, In₂O₃ and Mg(OH)₂ were compared with our nearest ones. On the scale that we had fixed beforehand, from the highest peaks of ZnO and MgO, r²SCAN's with a whole hole were 1.0 eV off on average, or 30% of the peaks' spacing, which misses our bar of 15%. That matched different peaks of MgO, so after seeing the spectra we set the scale here on ZnO alone. On it the miss is 0.5 eV (15%) with a whole hole in either functional, which is no fresh test. Half a hole does as well on the oxides, but gives no separate first peak in the hydroxide. The heights weren't checked, and we found no measured spectrum of a film like these or of a defect.", "series": "O K edges: added H atoms in amorphous In–Ga–Zn oxide (In:Ga:Zn = 2:1:3)", "cell": {"name": "cell 7, site 80", "atoms_with_no_defect": "In24 Ga12 Zn36 O90", "side_Å": 12.76, "film's_density_g/cm³": 6.06}, "charge": "+1", "hydrogen_is": "a hydroxyl", "atoms_within_4_Å_of_the_defect_or_described_below,_by_their_numbers_in_this_cell,_xyz_in_Å": "H 162: 0.00 0.00 0.00; O 143: 0.33 -0.54 0.76; O 80: 0.07 0.91 -1.59; Zn 64: 2.19 -0.61 0.05; Zn 50: -0.50 2.37 -0.50; Zn 46: -0.41 -2.44 0.14; Zn 52: -1.26 -0.57 2.22; O 157: -0.45 -1.99 -1.75; Ga 33: -0.48 -0.40 -2.70; O 151: -2.07 -2.03 1.05; O 122: 1.10 2.85 0.65; O 152: 2.71 0.24 -1.61; O 153: -2.83 0.42 1.45; O 95: -0.74 1.35 2.91; In 17: 1.26 1.82 2.55; Zn 65: 1.70 1.88 -2.35; Ga 35: -3.33 -0.98 -0.10; O 73: -2.13 2.98 0.16; O 126: 3.12 -1.08 1.64; Zn 37: -2.23 2.32 1.94; O 86: 2.78 -2.45 -0.72; In 16: 2.46 -1.71 -2.64", "O": "atom 143", "is": "a hydroxyl's O", "neighbours_(and_how_many_O_each_metal_has)": "Zn at 1.99 Å (4 O), Zn at 2.13 Å (4 O), Zn at 2.16 Å (5 O); H at 0.987 Å", "from_the_defect_Å": 0.99, "in_the_perfect_film": "Zn at 1.94 Å (4 O), Zn at 2.00 Å (5 O), Zn at 2.04 Å (4 O), Zn at 2.17 Å (5 O)", "moved_from_there_Å": 0.57, "initial-state_shift_in_r²SCAN_eV": 0.89, "of_which_the_change_from_the_perfect_film_eV": 1.15, "absorption_in_the_perfect_film": {"cross-section_in_Mb_at_every_0.5_eV_from_528_eV": {"r²SCAN, whole hole": "0.00 0.00 0.00 0.00 0.01 0.03 0.08 0.17 0.30 0.51 0.77 0.90 1.02 1.12 1.14 0.98 0.83 0.75 0.66 0.65 0.68 0.62 0.49 0.42 0.42 0.45 0.44 0.41 0.38 0.35 0.33 0.34 0.40 0.41 0.38 0.36 0.37 0.40 0.39 0.38 0.40", "r²SCAN, half a hole": "0.00 0.00 0.00 0.01 0.03 0.07 0.13 0.21 0.31 0.49 0.67 0.85 0.98 1.09 1.17 1.18 1.16 1.03 0.89 0.85 0.85 0.75 0.60 0.53 0.54 0.58 0.58 0.55 0.49 0.41 0.38 0.44 0.48 0.44 0.41 0.43 0.46 0.44 0.43 0.44 0.43", "LAK, whole hole": "0.00 0.00 0.00 0.00 0.01 0.03 0.09 0.20 0.34 0.56 0.80 0.90 1.01 1.09 1.07 0.92 0.79 0.71 0.63 0.62 0.66 0.58 0.46 0.40 0.40 0.43 0.42 0.39 0.36 0.34 0.32 0.33 0.40 0.41 0.37 0.35 0.37 0.40 0.39 0.37 0.38"}, "peaks_in_eV_(and_Mb)": {"r²SCAN, whole hole": "534.8 (1.15), 538.0 (0.69), 540.6 (0.45), 544.3 (0.42)", "r²SCAN, half a hole": "535.6 (1.18), 540.8 (0.59), 543.9 (0.48), 546.0 (0.46)", "LAK, whole hole": "534.7 (1.10), 538.0 (0.66), 540.6 (0.44), 544.3 (0.41)"}, "edge_eV": {"r²SCAN, whole hole": 531.82, "r²SCAN, half a hole": 531.74, "LAK, whole hole": 531.7}, "mean_energy_eV": {"r²SCAN, whole hole": 538.37, "r²SCAN, half a hole": 538.54, "LAK, whole hole": 538.31}}, "absorption_with_the_defect": {"cross-section_in_Mb_at_every_0.5_eV_from_528_eV": {"r²SCAN, whole hole": "0.00 0.00 0.00 0.00 0.00 0.00 0.00 0.00 0.01 0.04 0.09 0.20 0.37 0.65 0.96 1.18 1.28 1.15 0.92 0.89 1.06 1.12 1.20 1.16 0.85 0.63 0.60 0.57 0.49 0.43 0.40 0.39 0.37 0.32 0.32 0.33 0.32 0.31 0.27 0.28 0.36", "r²SCAN, half a hole": "0.00 0.00 0.00 0.00 0.00 0.00 0.00 0.01 0.03 0.06 0.12 0.20 0.32 0.49 0.67 0.89 1.06 1.07 0.93 0.90 0.93 0.89 0.96 1.21 1.34 1.23 1.11 0.95 0.77 0.64 0.59 0.57 0.52 0.46 0.43 0.41 0.37 0.32 0.31 0.38 0.43", "LAK, whole hole": "0.00 0.00 0.00 0.00 0.00 0.00 0.00 0.00 0.01 0.03 0.09 0.20 0.37 0.64 0.95 1.17 1.28 1.16 0.91 0.84 1.01 1.10 1.17 1.14 0.85 0.60 0.57 0.56 0.49 0.43 0.39 0.37 0.36 0.33 0.31 0.32 0.33 0.32 0.29 0.27 0.34"}, "peaks_in_eV_(and_Mb)": {"r²SCAN, whole hole": "535.9 (1.28), 539.2 (1.22)", "r²SCAN, half a hole": "536.3 (1.09), 539.9 (1.34)", "LAK, whole hole": "536.0 (1.28), 539.2 (1.19)"}, "edge_eV": {"r²SCAN, whole hole": 533.67, "r²SCAN, half a hole": 533.74, "LAK, whole hole": 533.68}, "mean_energy_eV": {"r²SCAN, whole hole": 539.18, "r²SCAN, half a hole": 539.86, "LAK, whole hole": 539.19}}, "change_from_the_perfect_film_eV": {"edge": {"r²SCAN, whole hole": 1.86, "r²SCAN, half a hole": 2.0, "LAK, whole hole": 1.98}, "mean energy": {"r²SCAN, whole hole": 0.81, "r²SCAN, half a hole": 1.33, "LAK, whole hole": 0.87}}, "run_times": ["r²SCAN ground state, with core levels and field gradients, in VASP, 2 runs (162 to 163 atoms): 465 to 706 s each on 16 vCPUs (AMD EPYC, Intel Xeon).", "r²SCAN single point with a core hole, and its absorption at that density, in VASP, 2 runs (162 to 163 atoms): 1,905 to 2,028 s each on 16 vCPUs (AMD EPYC, Intel Xeon).", "r²SCAN single point with half a core hole, and its absorption at that density, in VASP, 2 runs (162 to 163 atoms): 2,274 to 2,431 s each on 16 vCPUs (Intel Xeon).", "LAK single point with a core hole, and its absorption at that density, in VASP, 2 runs (162 to 163 atoms): 2,311 to 2,633 s each on 16 vCPUs (AMD EPYC).", "LAK ground state, with core levels and field gradients, in VASP, 2 runs (162 to 163 atoms): 718 to 786 s each on 16 vCPUs (AMD EPYC, Intel Xeon)."]}